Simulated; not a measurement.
{"formula": "CdAsP", "space_group": "I2_12_12_1", "property": "dielectric response", "method": {"name": "r²SCAN perturbation theory, at 0 K", "program": "dft", "known_error": "In our tests against measurements, in r²SCAN, electronic permittivities of main-group and closed-shell compounds were typically 4% too high (65 crystals), and static ones under 20 were 4% off (85, mostly measured at room temperature)."}, "notes": ["In our tests on crystals that have gaps under 1.5 eV and no Pb or Bi, the electronic permittivity was up to 40% off.", "The indices and the reflectance, at normal incidence, hold well below the gap and above the vibrations, and the polarisability is by Clausius and Mossotti's relation. A single permittivity is a mean over directions, and the single index and the reflectance follow from the mean electronic permittivity. The principal indices are listed lowest first, and the birefringence is their spread.", "Tensors have x along a and y in the plane of a and b, and a Born tensor is that of the atom at its site's listed position, with a row for each direction of the field.", "The listed frequencies are harmonic, at Γ and transverse, with each degenerate set given once. Stability away from Γ wasn't calculated.", "The static permittivity is for a cell that keeps its shape, so it leaves out any part from a piezoelectric strain."], "caution": "Some of these results are doubtful; see the notes after them.", "structure": {"cell": {"a": 4.594, "b": 7.627, "c": 8.175}, "sites": [["Cd", "4a", 0.1351, 0, 0.25], ["As", "4b", 0.25, 0.5579, 0], ["P", "4c", 0, 0.25, 0.6711]], "relaxed_in": "r²SCAN", "starting_structure": "a calculated one from the Materials Project"}, "values": {"static_permittivity": 15.6, "electronic_permittivity": 11.0, "ionic_permittivity": 4.57, "refractive_index": 3.32, "principal_refractive_indices": [3.103, 3.306, 3.528], "birefringence": 0.425, "reflectance_below_the_gap": 0.288, "electronic_polarisability_Å3_per_formula_unit": 13.2, "static_permittivity_tensor": [[16.7, 0, 0], [0, 13.0, 0], [0, 0, 17.0]], "electronic_permittivity_tensor": [[12.4, 0, 0], [0, 9.63, 0], [0, 0, 10.9]], "born_charges_e": [{"site": "Cd", "mean": 2.32, "tensor": [[2.76, 0, 0], [0, 1.9, 1.23], [0, 1.13, 2.3]]}, {"site": "As", "mean": -1.0, "tensor": [[-1.25, 0, 0.82], [0, -0.58, 0], [0.78, 0, -1.16]]}, {"site": "P", "mean": -1.32, "tensor": [[-1.51, 0.66, 0], [0.59, -1.32, 0], [0, 0, -1.14]]}], "infrared_active_frequencies_cm-1": [58, 59, 101, 123, 137, 187, 198, 278, 317, 321, 362, 365], "permittivity_that_each_adds": [1.01, 0.38, 0.75, 0.61, 0.76, 0.41, 0.23, 0.26, 0.1, 0.02, 0.05, 0.0], "other_optical_frequencies_cm-1": [112, 172, 327], "highest_polar_longitudinal_frequency_cm-1": 365}, "ground_state": {"method": "r²SCAN", "program": "dft", "energy_above_hull_meV_per_atom": 30, "magnetic_order": "none"}, "notes_on_the_results": {"notes": ["The k-mesh may be coarse for the vibrations. It wasn't refined further, since a small error in their forces would change the static permittivity by under 4%.", "The least direct gap is only 1.43 eV in r²SCAN, whose gaps are usually too narrow, so the electronic permittivity and the figures that follow from it may be too large. In our tests r²SCAN's ε∞ was 7% above measurement in GaAs, but 29% in Cu₂O, whose band edge has d states.", "Of the 4.57 that the ions add to the mean permittivity, 1.01 comes from the vibration at 58 cm⁻¹ (kinetic energy 72% Cd, 16% As and 12% P), 0.76 from that at 137 cm⁻¹ (68% Cd and 23% As) and 0.75 from that at 101 cm⁻¹ (55% As, 28% Cd and 17% P). The polar vibrations' mean frequency, weighted by what each adds and taken over inverse squares, is 88 cm⁻¹.", "The lowest optical vibration's kinetic energy is 72% Cd, 16% As and 12% P, and the highest one's 81% P and 19% As.", "The remaining notes are on the crystal's structure and ground state.", "At its size, the gap in r²SCAN is typically 20 to 40% too narrow, by our tests, and can be under half the real one."]}, "run_times": {"this_property": ["r²SCAN DFPT Γ-point phonons, permittivity and Born charges with their ground state (6 atoms, 160 k-points, 640-point k-mesh for the density and further k-points of its own for the field's response): 50 s on 16 vCPUs (AMD EPYC)."]}}